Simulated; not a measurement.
{"material": "amorphous SiO₂/largely crystalline HfO₂ with an oxide layer of 75% Ba and 25% Po", "family": "dipole layers between amorphous silica and largely crystalline hafnia", "design": {"dopant": "Ba", "codopant": "Po", "share": 25}, "added_cations_1e14_per_cm2": {"Ba": 5.44, "Po": 1.81}, "method": "Learned potentials made this structure. NEP89 quenched the two films, and PET-MAD relaxed them, and then, with every mass set to 25 u, melted the middle of the stack at 5000 K, held it at 3200 K for 4.5 ps, cooled it to 1400 K in 9 ps and then to 100 K, and relaxed it. r²SCAN at 500 eV (PAW, Γ point, dipole correction) then relaxed it for up to 12 steps, towards 0.12 eV/Å. Atoms tagged 0 stayed where the potentials put them, and those tagged 2 moved as one body. The undoped stacks' and crystalline oxides' values were calculated beforehand in the DFT code, with the same PAW files. A threshold shift is the vacuum step of a blank, which is the same stack with a layer of HfO₂, less this stack's.", "check_against_measurements": "This method missed its check: for six elements, differences between mean shifts were 0.32 V off, where 0.25 was allowed and predicting no change gives 0.44. That supports a large change's direction, and not its size. The other quantities are unchecked. No measured shift was compared for Ba. No measured shift was compared for Po.", "limits": "There is no silicon channel, gate metal or fixed charge, and the layer was put at the interface by hand. The potentials have no explicit long-range electrostatics. PET-MAD's energies favour large dipoles more than r²SCAN's do, so it probably exaggerates differences between layers. The slab's free faces can set its gap. The melt's height is fixed by an assumed volume for each oxide, which the added thickness mostly repeats.", "note": "This is one small glass. Its step scatters from glass to glass by 0.6 to 1.2 V, depending on the layer, so only the mean of many is a prediction. A state's shares are as the DFT code divides it among the atoms, and another division would give other shares.", "zero_of_the_shifts": "The blank only adds HfO₂ to HfO₂, which should shift nothing, yet its vacuum step lies 0.26 ± 0.05 V from that of the stack with no layer, for an unknown cause. So the zero of these shifts is unsure by about that much, and those from the blank were mostly more negative than the measured ones.", "threshold_shift_of_all_cells_V": {"mean": -1.208, "standard_error": 0.083, "cells": 128, "mean_from_the_stack_with_no_layer": -0.944}, "r2SCAN": {"vacuum_step_hafnia_less_silica_eV": -0.732, "slab_gap_eV": 3.33, "highest_filled_state_shares": {"O": 0.94, "Si": 0.0, "Hf": 0.05, "Ba": 0.01, "Po": 0.0}, "lowest_empty_state_shares": {"O": 0.46, "Si": 0.01, "Hf": 0.04, "Ba": 0.03, "Po": 0.46}, "threshold_shift_V": -0.322, "largest_force_left_eV_per_angstrom": 0.167, "dopants": {"Ba": {"effective_coordination_number": 5.35, "oxygen_bond_angstrom": 2.659, "share_of_its_oxygens_on_Si": 0.16, "share_of_its_oxygens_on_Hf": 0.76}, "Po": {"effective_coordination_number": 2.97, "oxygen_bond_angstrom": 1.99, "share_of_its_oxygens_on_Si": 0.0, "share_of_its_oxygens_on_Hf": 0.5}}, "Si_O_Si_bridges": 47, "oxygens_on_one_Si": 3, "O_O_bonds": 0}, "structure_from_the_learned_potentials": {"cell_angstrom": [10.5, 10.5, 30.0], "elements": "O Si O O O Si Si Si Si O O Si O O Si O O Si O O O Si O O O O O Si Si Si O O O O O Si O Si O Si O O O Si Si O O O Si Si O O Si O Si O O O O O O Si O O Si O O O O O O Si Hf O O Hf O Hf O Hf O O Hf O Hf O O O O O Hf Hf Hf O O Hf O O O Hf O Hf O Hf O O O O Hf Hf Hf Hf O Hf O O O Hf O O O O O Hf O Hf O O O O Hf O O O O Hf O O O O O Hf O O O O Ba Ba Ba O O Ba Po Ba Po O O O O O Ba O", "tags": "000101101000011110101101111000110100010111000001100111101000011001010111222211211122221111112221221122221111221112222112212122111112211121222211111111111111111111", "positions_angstrom": [[9.705, 2.914, 5.436], [5.353, 4.503, 6.847], [2.316, 9.972, 5.96], [6.294, 3.74, 10.755], [0.91, 6.389, 7.776], [9.247, 7.722, 12.387], [4.983, 0.675, 13.299], [0.956, 6.766, 6.177], [1.73, 7.13, 11.77], [6.154, 0.969, 8.042], [7.594, 1.298, 5.874], [10.492, 2.656, 8.586], [0.578, 3.699, 7.49], [7.278, 8.948, 10.288], [5.232, 2.492, 11.053], [1.531, 7.256, 10.175], [2.281, 10.178, 10.364], [9.18, 1.547, 6.212], [5.018, 9.858, 10.127], [6.654, 5.392, 6.467], [1.264, 3.336, 11.749], [2.425, 9.903, 11.955], [1.204, 1.643, 8.964], [3.338, 0.175, 17.374], [6.018, 10.029, 12.654], [5.313, 2.143, 12.688], [9.315, 4.174, 12.491], [7.882, 5.614, 7.473], [3.874, 9.891, 6.497], [2.011, 6.292, 8.962], [9.107, 9.38, 12.445], [6.425, 6.308, 10.14], [5.508, 2.968, 6.33], [2.394, 5.678, 12.116], [10.183, 0.298, 5.863], [0.75, 9.684, 6.426], [4.953, 0.424, 5.794], [7.622, 7.43, 9.793], [9.308, 1.839, 7.811], [2.465, 4.273, 11.17], [10.216, 10.358, 10.291], [3.916, 3.672, 11.415], [0.666, 5.363, 5.354], [6.073, 1.426, 6.476], [3.725, 6.947, 6.659], [9.153, 5.271, 6.628], [5.13, 4.514, 8.468], [2.187, 4.822, 9.653], [10.11, 3.131, 11.6], [10.303, 4.247, 6.169], [4.221, 5.457, 6.202], [9.896, 3.233, 9.977], [1.049, 0.079, 9.377], [6.59, 1.204, 10.768], [6.325, 4.77, 9.528], [3.804, 10.355, 8.061], [9.695, 1.612, 12.159], [2.442, 7.147, 5.723], [4.506, 8.368, 6.422], [0.769, 9.697, 8.059], [0.193, 8.203, 5.96], [6.349, 10.124, 11.012], [4.296, 3.926, 16.089], [7.91, 7.113, 8.123], [4.909, 0.551, 9.011], [2.72, 8.319, 12.256], [7.689, 4.542, 8.694], [4.374, 1.88, 9.791], [3.37, 6.848, 8.256], [3.519, 0.237, 12.765], [8.788, 7.098, 10.911], [10.088, 0.066, 11.889], [0.973, 6.49, 24.208], [0.965, 2.488, 22.639], [0.973, 5.013, 22.824], [4.471, 1.236, 24.22], [2.67, 1.136, 20.787], [2.848, 10.226, 19.329], [2.722, 5.339, 24.64], [0.999, 2.393, 20.5], [6.192, 3.208, 20.895], [4.85, 6.328, 14.632], [6.22, 3.899, 23.114], [6.223, 0.088, 24.646], [0.969, 1.233, 24.219], [7.969, 10.266, 22.825], [9.785, 0.097, 17.319], [2.67, 3.65, 20.924], [4.036, 2.893, 18.525], [8.869, 5.979, 20.366], [4.049, 1.921, 16.73], [4.319, 2.394, 20.485], [7.971, 6.489, 24.21], [4.468, 7.737, 22.632], [0.971, 10.268, 22.818], [9.608, 4.946, 18.89], [2.72, 2.53, 24.594], [7.966, 2.489, 22.634], [0.56, 3.407, 18.556], [9.759, 10.143, 19.349], [6.223, 7.779, 24.587], [7.97, 1.238, 24.218], [4.472, 10.264, 22.831], [2.721, 3.898, 23.118], [9.808, 3.631, 20.973], [7.218, 3.738, 15.001], [6.411, 9.465, 16.98], [2.022, 5.753, 15.572], [6.221, 9.151, 23.116], [9.72, 9.154, 23.104], [6.281, 9.882, 18.911], [0.448, 1.825, 17.194], [4.377, 8.661, 18.846], [4.472, 6.484, 24.215], [2.715, 7.782, 24.585], [9.713, 2.534, 24.596], [7.967, 7.739, 22.625], [1.161, 7.551, 20.458], [2.909, 6.454, 20.321], [9.722, 5.344, 24.638], [4.47, 5.013, 22.825], [1.106, 0.971, 18.92], [9.721, 7.784, 24.575], [4.519, 7.556, 20.519], [4.468, 2.485, 22.635], [2.72, 9.15, 23.11], [6.208, 8.952, 20.943], [4.956, 0.803, 14.909], [8.172, 3.481, 18.856], [2.796, 8.919, 21.006], [7.826, 7.546, 20.541], [9.722, 0.09, 24.636], [6.221, 5.338, 24.638], [9.74, 8.718, 20.955], [8.151, 8.695, 18.916], [8.096, 2.402, 20.485], [2.716, 0.087, 24.639], [6.116, 6.519, 19.906], [7.97, 5.016, 22.822], [0.973, 7.738, 22.621], [6.218, 2.53, 24.589], [9.719, 3.901, 23.119], [8.854, 5.76, 17.227], [7.739, 0.682, 19.461], [0.325, 7.29, 12.547], [2.073, 2.275, 16.196], [10.0, 4.958, 14.876], [2.634, 5.036, 18.194], [4.296, 8.746, 15.917], [4.861, 0.618, 19.66], [0.639, 6.261, 19.05], [8.616, 8.339, 16.382], [7.53, 1.871, 15.574], [6.85, 5.188, 12.932], [3.476, 4.887, 14.508], [6.208, 2.054, 17.079], [1.005, 10.29, 12.63], [9.416, 2.608, 16.131], [8.494, 7.094, 13.655], [9.841, 1.12, 20.716], [6.377, 4.709, 17.685], [1.09, 9.001, 19.085]]}, "structure_after_r2SCAN": {"cell_angstrom": [10.5, 10.5, 30.0], "elements": "O Si O O O Si Si Si Si O O Si O O Si O O Si O O O Si O O O O O Si Si Si O O O O O Si O Si O Si O O O Si Si O O O Si Si O O Si O Si O O O O O O Si O O Si O O O O O O Si Hf O O Hf O Hf O Hf O O Hf O Hf O O O O O Hf Hf Hf O O Hf O O O Hf O Hf O Hf O O O O Hf Hf Hf Hf O Hf O O O Hf O O O O O Hf O Hf O O O O Hf O O O O Hf O O O O O Hf O O O O Ba Ba Ba O O Ba Po Ba Po O O O O O Ba O", "tags": "000101101000011110101101111000110100010111000001100111101000011001010111222211211122221111112221221122221111221112222112212122111112211121222211111111111111111111", "positions_angstrom": [[9.705, 2.914, 5.436], [5.353, 4.503, 6.847], [2.316, 9.972, 5.96], [6.332, 3.715, 10.742], [0.91, 6.389, 7.776], [9.279, 7.708, 12.367], [5.13, 0.508, 13.178], [0.956, 6.766, 6.177], [1.75, 7.069, 11.782], [6.154, 0.969, 8.042], [7.594, 1.298, 5.874], [10.492, 2.656, 8.586], [0.578, 3.699, 7.49], [7.38, 8.962, 10.16], [5.277, 2.468, 11.046], [1.526, 7.223, 10.188], [2.316, 10.141, 10.336], [9.18, 1.547, 6.212], [5.078, 9.821, 10.064], [6.654, 5.392, 6.467], [1.386, 3.2, 11.654], [2.488, 9.842, 11.922], [1.204, 1.643, 8.964], [3.984, -0.385, 17.172], [6.157, 9.902, 12.502], [5.367, 2.041, 12.663], [9.549, 4.197, 12.435], [7.882, 5.614, 7.473], [3.874, 9.891, 6.497], [2.011, 6.292, 8.962], [9.169, 9.372, 12.433], [6.458, 6.304, 10.144], [5.508, 2.968, 6.33], [2.373, 5.6, 12.117], [10.183, 0.298, 5.863], [0.75, 9.684, 6.426], [4.953, 0.424, 5.794], [7.662, 7.411, 9.774], [9.308, 1.839, 7.811], [2.527, 4.247, 11.136], [10.258, 10.363, 10.294], [3.987, 3.669, 11.414], [0.666, 5.363, 5.354], [6.073, 1.426, 6.476], [3.725, 6.947, 6.659], [9.153, 5.271, 6.628], [5.13, 4.514, 8.468], [2.232, 4.812, 9.627], [10.232, 3.087, 11.555], [10.303, 4.247, 6.169], [4.221, 5.457, 6.202], [9.902, 3.232, 9.965], [1.079, 0.074, 9.37], [6.634, 1.189, 10.704], [6.328, 4.771, 9.537], [3.804, 10.355, 8.061], [9.773, 1.601, 12.175], [2.442, 7.147, 5.723], [4.506, 8.368, 6.422], [0.769, 9.697, 8.059], [0.193, 8.203, 5.96], [6.444, 10.092, 10.888], [4.843, 3.44, 15.927], [7.91, 7.113, 8.123], [4.909, 0.551, 9.011], [2.76, 8.258, 12.232], [7.689, 4.542, 8.694], [4.374, 1.852, 9.819], [3.37, 6.848, 8.256], [3.637, 0.148, 12.677], [8.833, 7.093, 10.886], [10.159, 0.047, 11.892], [1.69, 5.721, 24.006], [1.681, 1.719, 22.438], [1.689, 4.244, 22.622], [5.188, 0.467, 24.018], [3.374, 0.44, 20.552], [3.527, 9.556, 19.094], [3.439, 4.571, 24.438], [1.696, 1.683, 20.295], [6.914, 2.506, 20.665], [5.104, 5.867, 14.46], [6.937, 3.13, 22.912], [6.939, -0.681, 24.444], [1.686, 0.464, 24.018], [8.685, 9.498, 22.624], [10.47, -0.614, 17.131], [3.36, 2.936, 20.738], [4.742, 2.33, 18.374], [9.072, 5.045, 20.035], [4.636, 1.394, 16.565], [5.024, 1.702, 20.288], [8.688, 5.72, 24.008], [5.184, 6.968, 22.43], [1.688, 9.499, 22.616], [10.232, 4.199, 18.727], [3.436, 1.761, 24.392], [8.683, 1.721, 22.432], [1.236, 2.716, 18.35], [10.446, 9.422, 19.137], [6.94, 7.01, 24.386], [8.687, 0.469, 24.016], [5.188, 9.495, 22.629], [3.438, 3.129, 22.916], [10.505, 2.915, 20.759], [7.829, 3.265, 14.854], [7.101, 8.88, 16.75], [2.434, 5.162, 15.551], [6.937, 8.382, 22.914], [10.437, 8.385, 22.902], [6.963, 9.182, 18.694], [1.064, 1.162, 17.004], [5.033, 8.035, 18.601], [5.188, 5.715, 24.013], [3.431, 7.013, 24.383], [10.43, 1.765, 24.394], [8.683, 6.97, 22.423], [1.874, 6.896, 20.298], [3.596, 5.794, 20.1], [10.439, 4.576, 24.436], [5.187, 4.244, 22.623], [1.769, 0.282, 18.702], [10.438, 7.016, 24.373], [5.183, 6.918, 20.298], [5.184, 1.717, 22.433], [3.436, 8.381, 22.908], [6.919, 8.221, 20.735], [5.288, 0.433, 14.762], [8.943, 2.588, 18.566], [3.503, 8.256, 20.806], [8.498, 6.831, 20.316], [10.439, -0.679, 24.434], [6.938, 4.569, 24.436], [10.426, 7.924, 20.727], [8.836, 7.97, 18.687], [8.804, 1.651, 20.277], [3.433, -0.681, 24.437], [6.699, 5.917, 19.564], [8.687, 4.248, 22.621], [1.69, 6.97, 22.419], [6.934, 1.762, 24.387], [10.436, 3.132, 22.917], [9.544, 5.032, 17.048], [8.438, -0.072, 19.287], [0.357, 7.295, 12.557], [2.654, 1.708, 16.008], [10.528, 4.258, 14.841], [3.233, 4.403, 18.057], [4.965, 8.264, 15.669], [5.576, -0.042, 19.426], [1.182, 5.524, 19.098], [9.302, 7.736, 16.162], [8.078, 1.376, 15.295], [7.168, 4.966, 12.981], [3.843, 4.347, 14.44], [6.812, 1.463, 16.823], [1.088, 10.278, 12.62], [10.006, 1.857, 15.861], [8.487, 7.09, 13.601], [10.553, 0.377, 20.519], [7.026, 4.015, 17.75], [1.798, 8.293, 18.864]]}, "run_times": ["melt and quench of 2 cells with the learned potential PET-MAD, 64 runs (162 atoms): 1,970 to 12,846 s each on 4 vCPUs (AMD EPYC, Intel Xeon).", "r²SCAN relaxation, 128 runs (162 atoms): 371 to 2,532 s each on 16 vCPUs (AMD EPYC, Intel Xeon).", "HSE06 single point, 4 runs (162 atoms): 584 to 1,464 s each on 16 vCPUs (AMD EPYC, Intel Xeon)."]}